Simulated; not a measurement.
{"formula": "YCu2Ge2", "space_group": "I4/mmm", "property": "shifts of the vibrations at Γ with pressure", "method": {"name": "harmonic modes at Γ, from force constants by perturbation theory in r²SCAN, in cells with 2% less and more volume, with the shape and atoms relaxed", "program": "The DFT code, with our own scripts for the modes and their slopes", "known_error": "In our only test on a metal, Sb, the slope was nearly twice the measured one, while in 14 insulators without moments, half of 62 measured slopes, all under 10 cm⁻¹ per GPa, were met within 0.4."}, "notes": ["A Grüneisen parameter is −d ln ν/d ln V, and a slope is that times the frequency over the bulk modulus, both at zero pressure and 0 K.", "In our tests, two codes' Grüneisen parameters differed by up to 0.15 for lines above 170 cm⁻¹, and mostly by up to 0.4 for those from 90 to 150, and none under 90 was compared. For a line near 90 cm⁻¹ that pressure softens fast, they were −5.9 and −4.4.", "In our tests on 20 non-magnetic metals in r²SCAN, 1.5 times the k-points along each axis changed the highest line's Grüneisen parameter by 3% or less in 18, and by 10 and 14% in the other two.", "The k-points can move a metal's low modes far: in our tests a denser mesh raised one by half in one metal, and made a large imaginary one real in another."], "caution": "Some of these results are doubtful; see the notes after them.", "values": {"highest_mode_slope_cm-1_per_GPa": 4.5, "highest_mode_gruneisen_parameter": 1.88, "least_gruneisen_parameter_of_modes_from_50_cm-1": 1.87, "modes": [{"frequency_cm-1": 65, "symmetry": "Eg", "allowed_in": "Raman", "gruneisen_parameter": 2.7, "slope_cm-1_per_GPa": 1.6, "kinetic_energy_and_motion": "Cu 55%, Ge 45%"}, {"frequency_cm-1": 116, "symmetry": "A2u", "allowed_in": "infrared", "gruneisen_parameter": 2.6, "slope_cm-1_per_GPa": 2.7, "kinetic_energy_and_motion": "Y 74%, Ge 21%"}, {"frequency_cm-1": 141, "symmetry": "B1g", "allowed_in": "Raman", "gruneisen_parameter": 2.3, "slope_cm-1_per_GPa": 3.0, "kinetic_energy_and_motion": "Cu 100%"}, {"frequency_cm-1": 142, "symmetry": "Eu", "allowed_in": "infrared", "gruneisen_parameter": 2.4, "slope_cm-1_per_GPa": 3.0, "kinetic_energy_and_motion": "Y 70%, Cu 27%"}, {"frequency_cm-1": 205, "symmetry": "A2u", "allowed_in": "infrared", "gruneisen_parameter": 1.92, "slope_cm-1_per_GPa": 3.6, "kinetic_energy_and_motion": "Cu 59%, Ge 39%; stretches Cu–Ge"}, {"frequency_cm-1": 213, "symmetry": "Eu", "allowed_in": "infrared", "gruneisen_parameter": 1.88, "slope_cm-1_per_GPa": 3.6, "kinetic_energy_and_motion": "Ge 57%, Cu 38%; stretches Cu–Ge"}, {"frequency_cm-1": 227, "symmetry": "Eg", "allowed_in": "Raman", "gruneisen_parameter": 1.87, "slope_cm-1_per_GPa": 3.9, "kinetic_energy_and_motion": "Ge 55%, Cu 45%; stretches Cu–Ge"}, {"frequency_cm-1": 261, "symmetry": "A1g", "allowed_in": "Raman", "gruneisen_parameter": 1.88, "slope_cm-1_per_GPa": 4.5, "kinetic_energy_and_motion": "Ge 100%; stretches Ge–Ge"}], "bulk_modulus_GPa": 110, "percent_change_of_axes_for_1_percent_of_volume": {"a": 0.35, "c": 0.3}}, "structure": {"cell": {"a": 4.033, "c": 10.257}, "sites": [["Y", "2a", 0, 0, 0], ["Cu", "4d", 0, 0.5, 0.25], ["Ge", "4e", 0, 0, 0.3805]], "relaxed_in": "r²SCAN", "starting_structure": "a calculated one from the Materials Project"}, "ground_state": {"method": "r²SCAN", "program": "dft", "energy_above_hull_meV_per_atom": 0, "magnetic_order": "none"}, "notes_on_the_results": {"notes": ["If it's really a metal, free electrons largely hide the infrared lines.", "A separate calculation of its harmonic spectrum, by frozen waves, found no imaginary mode at its own wavevectors."]}, "run_times": {"this_property": ["r²SCAN relaxation in a fixed cell, 5 runs (5 atoms, 1,125 k-points): from 13 s to 20 s (both of those: 2 steps) on 4 vCPUs (AMD EPYC), summing to 81 s.", "r²SCAN DFPT Γ-point phonons with their ground state, 3 runs (5 atoms, 1,125 k-points): 2.6 min each on 16 vCPUs (AMD EPYC), summing to 7.8 min.", "Together these used 2.2 vCPU-hours."]}}